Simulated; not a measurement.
{"formula": "SiSe2", "space_group": "Ibam", "property": "Bader charges", "method": {"name": "r²SCAN+rVV10, with Bader's analysis of the density", "program": "our DFT code", "known_error": "In our tests on over 100 crystals, our DFT code's and VASP's mean charges of an element differed by 0.01 e in the median, and by about 0.3 e at most, in perchlorates, where our DFT code's match a calculation with all the electrons."}, "notes": ["A Bader charge is not an oxidation state: in a salt it's usually smaller, and in an alloy it also counts how the atoms share the space.", "Our own script averages the atoms' charges, and gives any maximum of the density on a bond between two like atoms of a non-metal or metalloid to those atoms.", "The remaining notes are on the crystal's structure and ground state.", "A real form can lie above another if it is made at high pressure or temperature. DFT can also misrank two forms, as r²SCAN puts rutile above anatase, and hcp Co above bcc.", "The gap in r²SCAN+rVV10 is typically 20 to 30% too narrow, by our tests."], "caution": "The crystal's structure or ground state is in some doubt; see the notes after the results.", "values": {"mean_charges_e": {"Si": 2.25, "Se": -1.12}, "mean_basin_volumes_Å3": {"Si": 8.3, "Se": 37.8}}, "structure": {"cell": {"a": 5.998, "b": 9.571, "c": 5.849}, "sites": [["Si", "4a", 0, 0, 0.25], ["Se", "8j", 0.2146, 0.1244, 0]], "relaxed_in": "r²SCAN+rVV10", "starting_structure": "a measured one from the Crystallography Open Database"}, "ground_state": {"method": "r²SCAN+rVV10", "program": "our DFT code", "energy_above_hull_meV_per_atom": 15, "magnetic_order": "none"}, "notes_on_the_results": {"notes": ["The remaining notes are on the crystal's structure and ground state.", "The crystal lies 15 meV per atom above another structure of this formula, one built by analogy with a form of SiS₂, in space group P2_1/c, whose strongest bonds, judged by their lengths, form layers."]}, "run_times": {"this_property": ["Our DFT code, r²SCAN+rVV10 single point with Bader charges (6 atoms, 245 k-points): 10 s on 4 vCPUs (AMD EPYC)."]}}